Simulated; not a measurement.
{"formula": "Zr5PtZn4", "space_group": "P4/mmm", "property": "plasma frequency and Fermi velocity", "method": {"name": "r²SCAN", "program": "The DFT code and BoltzTraP2 26.3.1", "known_error": "In our tests on 28 metals, its plasma frequencies missed the measured ones by 13% in the median and were mostly too high, most of all in the magnets Fe and FeSn, at 1.7 and 2.6 times the measured."}, "notes": ["BoltzTraP2 interpolated the bands from 275 irreducible k-points. The sums over the Fermi surface are at 300 K, without spin–orbit coupling. The plasma frequency is Drude's, unscreened. All electrons are taken to have one mean free path λ, which isn't calculated. Correlations that make electrons heavier are left out."], "structure": {"cell": {"a": 3.351, "c": 16.397}, "sites": [["Zr", "1a", 0, 0, 0], ["Zr", "2g", 0, 0, 0.2003], ["Zr", "2g", 0, 0, 0.4008], ["Pt", "1d", 0.5, 0.5, 0.5], ["Zn", "2h", 0.5, 0.5, 0.0999], ["Zn", "2h", 0.5, 0.5, 0.2988]], "relaxed_in": "r²SCAN", "starting_structure": "a calculated one from the Alexandria database"}, "values": {"plasma_frequency_eV": 2.81, "rms_fermi_velocity_1e5_m_per_s": 3.03, "resistivity_times_mean_free_path_1e-16_ohm_m2": 20.5, "lowest_plasma_frequency_eV": 1.82, "highest_plasma_frequency_eV": 3.19, "resistivity_times_mean_free_path_along_best_axis_1e-16_ohm_m2": 16.6, "resistivity_times_mean_free_path_along_worst_axis_1e-16_ohm_m2": 39.2}, "ground_state": {"method": "r²SCAN", "program": "dft", "energy_above_hull_meV_per_atom": 49, "magnetic_order": "none"}, "notes_on_the_results": {"notes": ["The plasma frequency is 3.19 eV in the ab plane and 1.82 along c, with a root mean square of 2.81. On their own k-mesh, these sums have 0.60 states per eV and atom at the Fermi level.", "The resistivity times λ is 16.6 × 10⁻¹⁶ Ω m² in the ab plane and 39.2 along c, with a harmonic mean of 20.5."]}, "run_times": {"this_property": ["r²SCAN single point with band energies (10 atoms, 288 k-points, bands at 56 k-points): 20 s on 4 vCPUs (AMD EPYC).", "r²SCAN single point with band energies, 4 runs (10 atoms, 288 k-points): from 10 s (bands at 128 k-points) to 19 s (bands at 320 k-points) on 16 vCPUs (AMD EPYC), summing to 54 s.", "BoltzTraP2, band interpolation and Boltzmann transport, 3 runs (10 atoms, 7 bands): from 3 s (56 irreducible k-points) to 5 s (275 irreducible k-points) on 4 vCPUs (AMD EPYC), summing to 11 s.", "Together these used 16 vCPU-minutes."]}}